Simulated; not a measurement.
{"formula": "Mg3Al14O24", "space_group": "Cm", "property": "point defect", "of": {"defect": "Al on Mg's site", "site": ["Mg", "2a", 0.1724, 0, 0.4174]}, "method": {"name": "r²SCAN supercell at one k-point, searched from several starting structures in PBEsol, corrected for its size, and set against HSE06's band edges", "program": "VASP 6.6.1, with our DFT code for the band edges and the permittivity, and pydefect 0.10.1 for the correction", "known_error": "This sort of defect wasn't checked systematically, but donors' levels deeper than 0.1 eV were 0.4 eV from measured ones on average, and anion vacancies' 0.6 eV; formation energies were 0.5 eV off for Schottky and Frenkel pairs, nearly all in halides, and a like calculation of neutral oxygen vacancies was 0.8 eV off."}, "notes": ["The remaining notes are on the crystal's structure and ground state.", "The gap in r²SCAN is typically 20 to 30% too narrow, by our tests."], "caution": "Some of these results are doubtful; see the notes after them.", "structure": {"cell": {"a": 18.573, "b": 5.679, "c": 8.019, "beta": 114.62}, "sites": [["Mg", "2a", 0, 0, 0], ["Mg", "2a", 0.1724, 0, 0.4174], ["Mg", "2a", 0.5067, 0, 0.755], ["Al", "2a", 0.0913, 0, 0.7106], ["Al", "2a", 0.3333, 0, 0.3383], ["Al", "2a", 0.4166, 0, 0.0467], ["Al", "2a", 0.588, 0, 0.2076], ["Al", "2a", 0.668, 0, 0.672], ["Al", "2a", 0.752, 0, 0.3736], ["Al", "2a", 0.8396, 0, 0.0851], ["Al", "2a", 0.9195, 0, 0.5448], ["Al", "4b", 0.004, 0.2481, 0.3804], ["Al", "4b", 0.1732, 0.2453, 0.0374], ["Al", "4b", 0.3337, 0.242, 0.7231], ["O", "2a", 0.0773, 0, 0.462], ["O", "2a", 0.0963, 0, 0.953], ["O", "2a", 0.2467, 0, 0.1356], ["O", "2a", 0.2669, 0, 0.6333], ["O", "2a", 0.4134, 0, 0.8079], ["O", "2a", 0.4235, 0, 0.2989], ["O", "2a", 0.5816, 0, 0.4526], ["O", "2a", 0.5979, 0, 0.9872], ["O", "2a", 0.7517, 0, 0.1263], ["O", "2a", 0.7557, 0, 0.6238], ["O", "2a", 0.9064, 0, 0.7604], ["O", "2a", 0.9242, 0, 0.3048], ["O", "4b", 0.0005, 0.2216, 0.608], ["O", "4b", 0.0052, 0.2798, 0.151], ["O", "4b", 0.1614, 0.2519, 0.7937], ["O", "4b", 0.1711, 0.2807, 0.279], ["O", "4b", 0.3358, 0.2706, 0.4615], ["O", "4b", 0.3471, 0.2528, 0.9654]], "relaxed_in": "r²SCAN", "starting_structure": "a calculated one from the Materials Project"}, "values": {"host_band_gap_eV": 6.43, "stable_charges": [1, 0], "further_charges_may_be_stable": true, "transition_levels": [{"charges": "+1/0", "above_valence_band_eV": null, "below_conduction_band_eV": null}], "formation_energy_with_fermi_level_at_valence_band_top_eV": {"+1": -4.66, "0": null, "-1": 8.67}, "formation_energy_with_fermi_level_in_mid_gap_eV": -1.45, "growth_for_these_energies": {"favours_the_defect": "most", "chemical_potentials_from_elements_at_0_K_eV": {"Al": 0.0, "Mg": -0.72}, "in_equilibrium_with": ["the phases into which the crystal would decompose, in its place", "elemental Al", "solid Al₂O₃ from the Materials Project", "solid MgAl₂O₄ from the Materials Project"]}, "opposite_growth": {"chemical_potentials_from_elements_at_0_K_eV": {"Al": -6.62, "Mg": -5.14}, "in_equilibrium_with": ["the phases into which the crystal would decompose, in its place", "O₂ gas at 1000 K and 1 bar", "solid Al₂O₃ from the Materials Project", "solid MgAl₂O₄ from the Materials Project"], "adds_to_formation_energy_eV": 2.21}}, "ground_state": {"method": "r²SCAN", "program": "our DFT code", "energy_above_hull_meV_per_atom": 21, "magnetic_order": "none"}, "notes_on_the_results": {"notes": ["Charges from +1 to −1 were calculated, in a supercell of 82 atoms whose images lie 9.7 Å apart. There, at one mean-value k-point, away from Γ, VASP relaxed 13 defect structures with PBEsol, and then, with r²SCAN, the best at each charge that the defect held. A relaxation stops, often at its first step in the second functional, once it is predicted to gain under 4 meV more in the first or 8 meV in the second, and that gain is counted. One that runs out of steps may have up to 50 meV left. The size correction (after Kumagai and Oba) uses a static permittivity of 8.1 to 8.6 by axis. Of three sites it is on the one that is lowest at a charge of +1, by 0.35 and 0.82 eV in PBEsol. Its other charges were started only there, and on another site its levels may differ.", "Aligned by the mean electrostatic potential, HSE06's valence-band top lies 0.92 eV below r²SCAN's, and its conduction-band bottom 0.12 eV above r²SCAN's, whose gap is 5.40 eV with the supercell's settings. Unless it is said below, a deep level stays put while those edges move, so its depth changes by that edge's shift.", "The level (+1/0) isn't settled: at a charge of 0, the search for a trapped electron found only one that has at most a quarter of its orbital on any one atom, and whose depth this method can't give. It isn't known whether the defect can turn negative.", "At a charge of +1, it has 4 O at 1.75 to 1.82 Å, where Mg had 4 O at 1.88 to 1.94 Å.", "At a charge of −1 it or the atoms near it can rearrange, but the best such structure that was found misses being stable by 0.55 eV where it comes nearest: it has 3 O at 1.78 to 1.88 Å, where Mg had 4 O at 1.88 to 1.94 Å (of which 1 O is now 2.38 Å away), and lies 0.6 Å off the site.", "These energies put the crystal 21 meV per atom above its competing phases of other formulas, which is within the functional's error, so it is taken as level with them, which narrows the chemical potentials' range or fixes them.", "These further numbers aren't settled. A state at a charge of 0 isn't counted, since a carrier might trap itself more deeply. If it is counted, then by r²SCAN's own states, at +1, 0 and −1, (+1/0) lies 0.23 eV inside the conduction band. At a charge of 0 the search for a trapped electron found one that is bound by 0.49 eV, but only 15% of it lies on its leading atom. The distortion that traps the electron costs 2.41 eV, so that its light would peak at 3.54 eV.", "These numbers aren't settled, and are only for information. With the Fermi level at the valence-band top, the formation energy came out at 1.69 eV or less at a charge of 0. A bound isn't a run's energy, but that of the next charge with a weakly bound carrier added.", "O₂ is taken as no richer than at 1000 K and 1 bar, and all else is at 0 K. With the Fermi level less than 4.66 eV above the valence-band top its energy is below zero, so it would form until it had pushed the Fermi level back.", "Only the nearest neighbours are listed, so longer bonds may be left out. HSE06 often makes so wide a gap too narrow, by a few tenths of an eV or, in the widest, by over 2 eV, so levels may lie further from one edge or both than is given, and one just inside the true gap may be missed. The edges' error also passes into the formation energies of charged states, and of those with a shallow or localised carrier."]}, "run_times": {"this_property": ["Our DFT code, r²SCAN single point (41 atoms, 24 k-points): 41 s on 4 vCPUs (Intel Xeon).", "Our DFT code, HSE06 single point (41 atoms, 16 k-points): 83 s on 16 vCPUs (AMD EPYC).", "Our DFT code, r²SCAN single point with band energies (41 atoms, 48 k-points, bands at 4 k-points): 14 s on 16 vCPUs (AMD EPYC).", "Our DFT code, r²SCAN DFPT Γ-point phonons, permittivity and Born charges with their ground state (41 atoms, 24 k-points, further k-points of its own for the field's response): 1.9 min on 16 vCPUs (AMD EPYC).", "pydefect, finite-size charge corrections, 16 runs: 2 to 4 s each on 4 vCPUs (AMD EPYC), summing to 37 s.", "Its runs, timed or not, include those on the perfect crystal, and any on an element, but not those behind its hull of competing phases."]}}